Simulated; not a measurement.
{"material": "Pb on InAlAs₂(110)", "family": "semiconductors under one contact", "design": {"semiconductor": "InAlAs2", "face": "(110)", "contact": "Pb"}, "name": "Pb on InAlAs₂(110)", "semiconductor": "InAlAs2", "semiconductor_face": "(110)", "contact": "Pb", "contact_structure": "fcc", "contact_space_group": "Fm-3m", "spin": "none, so any magnetic order is left out", "terminating_element": null, "segregated_element": null, "method": "Periodic cells of alternating semiconductor and contact, each with two interfaces and its own orientation of the contact, which takes the strain. The learned potential PET-MAD chose each cell's endings and arrangement. Our DFT code then relaxed all but the semiconductor's middle in r²SCAN (PAW, 480 eV). A barrier joins r²SCAN's Fermi level to the bulk's HSE06 band edges through the electrostatic potential in that middle, with spin–orbit coupling in the valence edge. It and the interface energy are means of the cell's two interfaces. The interface energy is against the bulk semiconductor and the strained contact, whose strain energy is the learned potential's, at the chemical potentials given, which are in the middle of any range that is left free, and against the pure element for any added atoms. That with no reservoir has each cell at the potentials that favour it least, of those that the two crystals allow with the difference between the two mixed elements held as given. A relaxation has settled once its forces are under 0.12 eV/Å and the next step promises under 0.03 eV, or once they are under 0.35 eV/Å and two steps have gained under 0.03 eV.", "check_against_measurements": {"summary": "The calculated electron barriers were compared with 84 published values, for cleanly laid metals and a few silicides on 16 semiconductors, and their difference between two semiconductors under one contact was 0.42 eV off (root mean square), or 0.38 eV without two partly finished cases. Diamond, SiC, GaN and ZnO were then set aside, as their barriers had been 0.6 to 1.2 eV off in separate checks of changing the contact, and on the other eleven it was 0.30 eV off, against 0.58 eV for predicting none, with barriers that were 0.16 eV too low on average, and nearly 0.4 eV on ZnS, ZnTe and CdTe. The difference between two contacts on one III–V crystal was worse than predicting none, and so was that between two nitrides or other such compounds on Si or Ge. On Ge, counting a later comparison, six of the seven contacts that were calculated under 0.35 eV measure 0.49 to 0.60. The ordered alloys, InAs, GaSb, AlSb, AlP, BP, BAs, BeTe, CdSe, the polar faces of CdS, compound contacts on any of these but Si and Ge, hole barriers, interface energies and the effect of changing the face are unchecked.", "properties": {"electron barrier": {"bar": "missed, with an error in a change of 0.42 eV, against a bar of 0.40 and 1.50 for predicting no change, once two partly finished cases are counted", "least_change_taken_as_resolved": "0.45 eV"}}, "failed": {"a barrier's change between two contacts on one III–V crystal": "an error in a change of 0.22 eV, against a bar of 0.40 and 0.17 for predicting no change", "a barrier's change between two nitrides or other such compounds on Si or Ge": "an error in a change of 0.36 eV, against a bar of 0.40 and 0.26 for predicting no change"}}, "notes": ["arsenic's chemical potential is against its layers as r²SCAN relaxed them, which lie much further apart than in grey arsenic", "every interface is clean and at 0 K; the search lets the outer 3 to 4 Å of each crystal mix, which for a reactive metal can take up most or all of the contact, as that may be only 11 Å thick", "the search is short and can miss the lowest arrangement, and the barriers have no image lowering or band bending", "the k-mesh is shifted to leave out the zone's centre, so states at a band's very edge aren't sampled; a negative barrier means that the Fermi level lies in the band, and its size is rough", "VASP supplied the band edges' small steps from the k-mesh to the true extrema, and the spin–orbit shift", "the two mixed elements' chemical potentials differ as the energies of formation of InAs and AlAs do, or as nearly as the contact allows", "InAlAs₂ is an ordered crystal, which stands for the alloy with equal parts"], "caution": "Some of these results are doubtful; see the notes after them.", "electron_barrier_eV": 0.83, "hole_barrier_eV": 0.53, "hse06_band_gap_eV": 1.36, "interface_energy_J_per_m2": 0.54, "interface_energy_with_no_reservoir_J_per_m2": 0.69, "values_are": "means over the cells", "cells_without_a_result": 0, "barrier_standard_error_eV": 0.07, "barrier_standard_error_is": "from the 0.14 eV by which such a contact's cells usually scatter", "chemical_potentials_against_the_elements_eV": {"In": -0.37, "Al": -0.85, "As": -0.37, "Pb": 0.0}, "cells": [{"contact_face": "(110)", "contact_strains_percent": [-3.6, -4.0], "area_angstrom2": 49.0, "formula": "Al12As28In13Pb20", "electron_barrier_eV": 0.8, "hole_barrier_eV": 0.56, "interface_energy_J_per_m2": 0.48, "k_mesh": [4, 4, 1], "largest_force_eV_per_angstrom": 0.1, "relaxation_settled": true, "thickest_mixed_layer_angstrom": 0.0, "contact_atoms": 20, "contact_atoms_over_3.6_angstrom_from_the_semiconductors": 13, "structure_from_the_learned_potential": {"lattice_angstrom": [[0.0, 5.901, 0.0], [-8.311, 0.0, 0.0], [1.586, 2.66, 41.43]], "species": ["Pb", "Pb", "Pb", "Pb", "Pb", "As", "As", "In", "Al", "As", "Al", "As", "As", "As", "In", "In", "Al", "Al", "As", "As", "As", "As", "In", "In", "Al", "As", "Al", "As", "As", "As", "In", "In", "Al", "As", "Al", "As", "As", "As", "In", "In", "Al", "As", "Al", "As", "As", "As", "In", "In", "Al", "Al", "As", "As", "As", "As", "In", "In", "As", "Pb", "As", "Pb", "Pb", "Pb", "Pb", "Pb", "Pb", "Pb", "Pb", "Pb", "Pb", "Pb", "Pb", "Pb", "Pb"], "cartesian_positions_angstrom": [[-2.998, 3.736, -16.929], [-5.77, 1.532, -16.917], [-0.151, 5.481, -16.275], [-3.054, 0.702, -15.315], [-6.196, 2.783, -13.929], [-8.306, 4.53, -13.565], [-4.178, 4.671, -13.469], [-2.145, 3.008, -13.425], [-8.272, 5.888, -11.465], [-6.222, 1.382, -11.496], [-4.178, 5.897, -11.349], [-2.066, 1.308, -11.42], [-8.301, 4.568, -9.364], [-4.153, 4.534, -9.306], [-6.244, 2.949, -9.38], [-2.058, 2.951, -9.352], [-8.306, 5.9, -7.271], [-4.157, 5.906, -7.256], [-6.235, 1.352, -7.288], [-2.072, 1.344, -7.275], [-4.156, 4.554, -5.194], [0.0, 4.554, -5.194], [-6.233, 2.951, -5.194], [-2.078, 2.951, -5.194], [-4.156, 0.0, -3.117], [-6.233, 1.348, -3.117], [0.0, 0.0, -3.117], [-2.078, 1.348, -3.117], [-4.156, 4.554, -1.039], [0.0, 4.554, -1.039], [-6.233, 2.951, -1.039], [-2.078, 2.951, -1.039], [-4.156, 0.0, 1.039], [-6.233, 1.348, 1.039], [0.0, 0.0, 1.039], [-2.078, 1.348, 1.039], [-4.156, 4.554, 3.117], [0.0, 4.554, 3.117], [-6.233, 2.951, 3.117], [-2.078, 2.951, 3.117], [-4.156, 0.0, 5.194], [-6.233, 1.348, 5.194], [0.0, 0.0, 5.194], [-2.078, 1.348, 5.194], [-8.305, 4.536, 7.243], [-4.16, 4.545, 7.265], [-2.084, 2.943, 7.284], [-6.229, 2.931, 7.3], [-8.301, 5.899, 9.294], [-4.167, 5.886, 9.341], [-2.084, 1.317, 9.353], [-6.228, 1.344, 9.409], [0.002, 4.519, 11.304], [-4.157, 4.559, 11.414], [-2.093, 2.951, 11.403], [-6.227, 2.949, 11.514], [-2.06, 1.635, 13.685], [0.002, 5.692, 13.814], [-6.22, 1.632, 13.862], [-4.141, 5.709, 14.0], [-1.219, 3.376, 15.72], [-6.643, 2.273, 16.62], [-4.077, 4.363, 17.067], [-1.296, 0.5, 17.406], [-4.158, 1.365, 18.893], [-1.353, 3.37, 19.181], [-6.886, 5.315, 18.842], [-4.142, 4.334, 20.844], [-1.343, 0.431, 20.902], [-6.832, 2.313, 20.886], [-4.153, 1.302, 22.766], [-1.312, 3.352, 22.648], [-6.965, 5.413, 22.982]]}, "structure_relaxed_in_r2scan": {"lattice_angstrom": [[0.0, 5.901, 0.0], [-8.311, 0.0, 0.0], [1.593, 2.648, 41.394]], "species": ["Pb", "Pb", "Pb", "Pb", "Pb", "As", "As", "In", "Al", "As", "Al", "As", "As", "As", "In", "In", "Al", "Al", "As", "As", "As", "As", "In", "In", "Al", "As", "Al", "As", "As", "As", "In", "In", "Al", "As", "Al", "As", "As", "As", "In", "In", "Al", "As", "Al", "As", "As", "As", "In", "In", "Al", "Al", "As", "As", "As", "As", "In", "In", "As", "Pb", "As", "Pb", "Pb", "Pb", "Pb", "Pb", "Pb", "Pb", "Pb", "Pb", "Pb", "Pb", "Pb", "Pb", "Pb"], "cartesian_positions_angstrom": [[-3.005, 3.776, -17.028], [-5.7, 1.691, -16.936], [-0.161, 5.604, -16.305], [-3.111, 0.702, -15.282], [-6.252, 2.741, -13.916], [-8.288, 4.57, -13.582], [-4.198, 4.608, -13.486], [-2.106, 3.022, -13.426], [-8.277, 5.875, -11.45], [-6.219, 1.358, -11.477], [-4.167, 5.868, -11.378], [-2.064, 1.308, -11.426], [-8.308, 4.549, -9.357], [-4.154, 4.527, -9.314], [-6.242, 2.942, -9.385], [-2.067, 2.941, -9.355], [-8.305, 5.899, -7.274], [-4.157, 5.902, -7.262], [-6.233, 1.354, -7.287], [-2.073, 1.344, -7.274], [-4.156, 4.554, -5.194], [0.0, 4.554, -5.194], [-6.233, 2.951, -5.194], [-2.078, 2.951, -5.194], [-4.156, 0.0, -3.117], [-6.233, 1.348, -3.117], [0.0, 0.0, -3.117], [-2.078, 1.348, -3.117], [-4.156, 4.554, -1.039], [0.0, 4.554, -1.039], [-6.233, 2.951, -1.039], [-2.078, 2.951, -1.039], [-4.156, 0.0, 1.039], [-6.233, 1.348, 1.039], [0.0, 0.0, 1.039], [-2.078, 1.348, 1.039], [-4.156, 4.554, 3.117], [0.0, 4.554, 3.117], [-6.233, 2.951, 3.117], [-2.078, 2.951, 3.117], [-4.156, 0.0, 5.194], [-6.233, 1.348, 5.194], [0.0, 0.0, 5.194], [-2.078, 1.348, 5.194], [-8.307, 4.534, 7.248], [-4.16, 4.54, 7.262], [-2.081, 2.943, 7.285], [-6.229, 2.931, 7.299], [-8.306, 5.891, 9.308], [-4.164, 5.878, 9.343], [-2.082, 1.316, 9.352], [-6.23, 1.331, 9.395], [0.002, 4.507, 11.324], [-4.139, 4.542, 11.405], [-2.079, 2.923, 11.424], [-6.216, 2.945, 11.485], [-2.124, 1.597, 13.694], [-0.016, 5.708, 13.834], [-6.227, 1.654, 13.832], [-4.212, 5.656, 14.01], [-1.215, 3.317, 15.701], [-6.594, 2.244, 16.608], [-3.9, 4.468, 17.169], [-1.257, 0.542, 17.618], [-4.418, 1.418, 18.935], [-1.384, 3.367, 19.245], [-6.809, 5.024, 18.505], [-4.168, 4.456, 20.869], [-1.182, 0.462, 20.935], [-6.843, 2.554, 20.902], [-4.302, 1.443, 22.727], [-1.336, 3.337, 22.633], [-6.93, 5.373, 23.102]]}}, {"contact_face": "(110)", "contact_strains_percent": [2.3, 1.9], "area_angstrom2": 73.6, "formula": "Al18As39In18Pb31", "electron_barrier_eV": 0.79, "hole_barrier_eV": 0.57, "interface_energy_J_per_m2": 0.5, "k_mesh": [4, 4, 1], "largest_force_eV_per_angstrom": 0.074, "relaxation_settled": true, "thickest_mixed_layer_angstrom": 0.0, "contact_atoms": 31, "contact_atoms_over_3.6_angstrom_from_the_semiconductors": 19, "structure_from_the_learned_potential": {"lattice_angstrom": [[4.156, 5.901, 0.0], [-8.311, 5.901, 0.0], [-2.705, 1.754, 40.198]], "species": ["Pb", "Pb", "Pb", "Pb", "Pb", "Pb", "Pb", "As", "In", "As", "As", "In", "Al", "As", "As", "Al", "As", "Al", "As", "As", "As", "In", "In", "In", "Al", "Al", "Al", "As", "As", "As", "As", "As", "As", "In", "In", "In", "Al", "As", "Al", "As", "Al", "As", "As", "As", "As", "In", "In", "In", "Al", "As", "Al", "As", "Al", "As", "As", "As", "As", "In", "In", "In", "Al", "As", "Al", "As", "Al", "As", "As", "As", "As", "In", "In", "In", "Al", "Al", "Al", "As", "As", "As", "As", "As", "In", "As", "Pb", "Pb", "Pb", "Pb", "Pb", "Pb", "Pb", "Pb", "Pb", "Pb", "Pb", "Pb", "Pb", "Pb", "Pb", "Pb", "Pb", "Pb", "Pb", "Pb", "Pb", "Pb", "Pb", "Pb"], "cartesian_positions_angstrom": [[1.67, 4.886, -17.004], [-2.676, 8.036, -16.615], [-1.391, 2.198, -16.522], [-4.422, 5.194, -16.345], [-7.491, 6.036, -15.691], [-0.016, 6.805, -15.08], [-6.244, 8.629, -13.976], [-4.158, 4.637, -13.536], [-2.123, 2.976, -13.582], [0.026, 4.533, -13.411], [-4.153, 10.418, -13.471], [-2.028, 8.849, -13.511], [-4.18, 5.923, -11.43], [2.088, 7.241, -11.485], [-6.242, 7.286, -11.505], [-4.14, 11.795, -11.406], [-2.058, 7.212, -11.45], [0.026, 5.856, -11.342], [-4.152, 4.558, -9.362], [-4.153, 10.454, -9.339], [0.009, 4.536, -9.285], [-2.078, 2.946, -9.384], [-6.226, 8.842, -9.382], [-2.074, 8.852, -9.375], [-4.155, 5.899, -7.275], [-4.155, 11.805, -7.268], [0.002, 5.913, -7.248], [2.079, 7.255, -7.286], [-2.078, 7.253, -7.284], [-6.23, 7.248, -7.285], [-4.156, 4.554, -5.194], [-4.156, 10.455, -5.194], [0.0, 4.554, -5.194], [-2.078, 8.852, -5.194], [2.078, 2.951, -5.194], [-2.078, 2.951, -5.194], [-4.156, 5.901, -3.117], [-2.078, 7.249, -3.117], [4.156, 5.901, -3.117], [-6.233, 7.249, -3.117], [0.0, 5.901, -3.117], [2.078, 7.249, -3.117], [-4.156, 4.554, -1.039], [-4.156, 10.455, -1.039], [0.0, 4.554, -1.039], [-2.078, 8.852, -1.039], [2.078, 2.951, -1.039], [-2.078, 2.951, -1.039], [-4.156, 5.901, 1.039], [-2.078, 7.249, 1.039], [4.156, 5.901, 1.039], [-6.233, 7.249, 1.039], [0.0, 5.901, 1.039], [2.078, 7.249, 1.039], [-4.156, 4.554, 3.117], [-4.156, 10.455, 3.117], [0.0, 4.554, 3.117], [-2.078, 8.852, 3.117], [-6.233, 8.852, 3.117], [-2.078, 2.951, 3.117], [-4.156, 5.901, 5.194], [-2.078, 7.249, 5.194], [4.156, 5.901, 5.194], [-6.233, 7.249, 5.194], [0.0, 5.901, 5.194], [2.078, 7.249, 5.194], [-0.002, 4.522, 7.227], [-4.158, 10.444, 7.251], [-4.157, 4.558, 7.272], [-2.076, 8.851, 7.288], [-2.09, 2.935, 7.305], [-6.232, 8.83, 7.311], [0.006, 5.853, 9.28], [-4.158, 11.782, 9.317], [-4.178, 5.912, 9.341], [-2.07, 7.219, 9.363], [2.067, 7.227, 9.391], [-6.253, 7.272, 9.438], [-4.126, 10.408, 11.381], [-0.008, 4.558, 11.366], [-2.002, 8.828, 11.459], [-4.124, 4.595, 11.43], [-2.076, 2.742, 11.787], [-6.23, 8.657, 11.889], [-1.118, 6.377, 13.267], [-7.793, 6.147, 13.605], [-4.375, 6.037, 13.855], [1.742, 7.085, 14.719], [-2.198, 9.373, 14.831], [-0.0, 3.838, 15.168], [-3.382, 3.926, 16.393], [-7.307, 6.984, 16.91], [-1.292, 6.654, 16.635], [-5.115, 10.137, 16.247], [1.909, 6.815, 18.147], [-2.19, 9.808, 18.253], [-0.347, 3.818, 18.428], [-4.304, 6.713, 18.4], [-5.482, 9.692, 19.754], [-1.202, 7.009, 20.001], [-7.397, 6.816, 20.153], [-3.254, 3.887, 20.094], [-4.218, 6.92, 21.922], [-0.033, 3.749, 21.808], [-2.565, 9.838, 21.751], [1.919, 6.53, 21.535]]}, "structure_relaxed_in_r2scan": {"lattice_angstrom": [[4.156, 5.901, 0.0], [-8.311, 5.901, 0.0], [-2.657, 1.737, 40.239]], "species": ["Pb", "Pb", "Pb", "Pb", "Pb", "Pb", "Pb", "As", "In", "As", "As", "In", "Al", "As", "As", "Al", "As", "Al", "As", "As", "As", "In", "In", "In", "Al", "Al", "Al", "As", "As", "As", "As", "As", "As", "In", "In", "In", "Al", "As", "Al", "As", "Al", "As", "As", "As", "As", "In", "In", "In", "Al", "As", "Al", "As", "Al", "As", "As", "As", "As", "In", "In", "In", "Al", "As", "Al", "As", "Al", "As", "As", "As", "As", "In", "In", "In", "Al", "Al", "Al", "As", "As", "As", "As", "As", "In", "As", "Pb", "Pb", "Pb", "Pb", "Pb", "Pb", "Pb", "Pb", "Pb", "Pb", "Pb", "Pb", "Pb", "Pb", "Pb", "Pb", "Pb", "Pb", "Pb", "Pb", "Pb", "Pb", "Pb", "Pb"], "cartesian_positions_angstrom": [[1.719, 4.893, -17.069], [-2.827, 8.054, -16.485], [-1.473, 2.237, -16.547], [-4.516, 5.228, -16.299], [-7.62, 6.036, -15.71], [-0.104, 6.731, -15.153], [-6.22, 8.635, -14.006], [-4.136, 4.622, -13.526], [-2.09, 2.964, -13.6], [0.041, 4.514, -13.376], [-4.137, 10.4, -13.447], [-2.006, 8.848, -13.46], [-4.173, 5.926, -11.429], [2.102, 7.237, -11.489], [-6.23, 7.297, -11.52], [-4.119, 11.798, -11.398], [-2.044, 7.2, -11.418], [0.046, 5.852, -11.337], [-4.142, 4.556, -9.365], [-4.142, 10.451, -9.329], [0.018, 4.53, -9.281], [-2.068, 2.942, -9.399], [-6.216, 8.841, -9.393], [-2.063, 8.852, -9.365], [-4.151, 5.896, -7.276], [-4.148, 11.81, -7.264], [0.009, 5.913, -7.248], [2.084, 7.264, -7.289], [-2.074, 7.255, -7.278], [-6.222, 7.255, -7.29], [-4.156, 4.554, -5.194], [-4.156, 10.455, -5.194], [0.0, 4.554, -5.194], [-2.078, 8.852, -5.194], [2.078, 2.951, -5.194], [-2.078, 2.951, -5.194], [-4.156, 5.901, -3.117], [-2.078, 7.249, -3.117], [4.156, 5.901, -3.117], [-6.233, 7.249, -3.117], [0.0, 5.901, -3.117], [2.078, 7.249, -3.117], [-4.156, 4.554, -1.039], [-4.156, 10.455, -1.039], [0.0, 4.554, -1.039], [-2.078, 8.852, -1.039], [2.078, 2.951, -1.039], [-2.078, 2.951, -1.039], [-4.156, 5.901, 1.039], [-2.078, 7.249, 1.039], [4.156, 5.901, 1.039], [-6.233, 7.249, 1.039], [0.0, 5.901, 1.039], [2.078, 7.249, 1.039], [-4.156, 4.554, 3.117], [-4.156, 10.455, 3.117], [0.0, 4.554, 3.117], [-2.078, 8.852, 3.117], [-6.233, 8.852, 3.117], [-2.078, 2.951, 3.117], [-4.156, 5.901, 5.194], [-2.078, 7.249, 5.194], [4.156, 5.901, 5.194], [-6.233, 7.249, 5.194], [0.0, 5.901, 5.194], [2.078, 7.249, 5.194], [0.005, 4.512, 7.222], [-4.15, 10.434, 7.242], [-4.146, 4.556, 7.274], [-2.066, 8.853, 7.274], [-2.082, 2.931, 7.301], [-6.223, 8.821, 7.312], [0.017, 5.839, 9.282], [-4.125, 11.789, 9.303], [-4.173, 5.921, 9.34], [-2.056, 7.218, 9.339], [2.084, 7.199, 9.354], [-6.236, 7.289, 9.446], [-4.136, 10.403, 11.362], [-0.038, 4.543, 11.362], [-1.998, 8.878, 11.39], [-4.094, 4.598, 11.43], [-2.074, 2.715, 11.762], [-6.23, 8.663, 11.936], [-1.095, 6.469, 13.227], [-7.83, 6.067, 13.655], [-4.34, 6.08, 13.824], [1.741, 7.075, 14.664], [-2.158, 9.415, 14.916], [0.006, 3.851, 15.067], [-3.347, 3.871, 16.454], [-7.29, 6.949, 16.833], [-1.462, 6.643, 16.539], [-5.147, 10.16, 16.388], [1.911, 6.86, 18.133], [-2.152, 9.834, 18.302], [-0.238, 3.872, 18.365], [-4.306, 6.696, 18.428], [-5.462, 9.506, 19.979], [-1.244, 6.974, 19.96], [-7.561, 6.836, 20.044], [-3.25, 3.944, 20.026], [-4.166, 7.014, 22.112], [-0.159, 3.738, 21.737], [-2.651, 10.093, 21.954], [1.937, 6.342, 21.595]]}}, {"contact_face": "(100)", "contact_strains_percent": [4.6, -6.1], "area_angstrom2": 98.1, "formula": "Al20As48In22Pb44", "electron_barrier_eV": 0.9, "hole_barrier_eV": 0.46, "interface_energy_J_per_m2": 0.58, "k_mesh": [4, 2, 1], "largest_force_eV_per_angstrom": 0.061, "relaxation_settled": true, "thickest_mixed_layer_angstrom": 0.3, "contact_atoms": 44, "contact_atoms_over_3.6_angstrom_from_the_semiconductors": 32, "structure_from_the_learned_potential": {"lattice_angstrom": [[4.156, 5.901, 0.0], [-12.467, 5.901, 0.0], [-1.425, -0.003, 38.983]], "species": ["Pb", "Pb", "Pb", "Pb", "Pb", "Pb", "Pb", "Pb", "Pb", "Pb", "Pb", "Pb", "Pb", "Pb", "As", "In", "As", "As", "As", "As", "As", "As", "In", "In", "In", "As", "In", "Al", "Al", "Al", "Al", "As", "As", "As", "As", "As", "As", "As", "As", "In", "In", "In", "In", "Al", "As", "Al", "As", "Al", "As", "Al", "As", "As", "As", "As", "As", "In", "In", "In", "In", "Al", "As", "Al", "As", "Al", "As", "Al", "As", "As", "As", "As", "As", "In", "In", "In", "In", "Al", "As", "Al", "As", "Al", "As", "Al", "As", "As", "As", "As", "As", "In", "In", "In", "In", "Al", "Al", "Al", "Al", "As", "As", "As", "As", "As", "As", "As", "As", "In", "Pb", "Pb", "Pb", "Pb", "Pb", "Pb", "Pb", "Pb", "Pb", "Pb", "Pb", "Pb", "Pb", "Pb", "Pb", "Pb", "Pb", "Pb", "Pb", "Pb", "Pb", "Pb", "Pb", "Pb", "Pb", "Pb", "Pb", "Pb", "Pb", "Pb"], "cartesian_positions_angstrom": [[-1.975, 3.817, -15.98], [-2.082, 9.082, -16.043], [-4.918, 11.275, -15.791], [2.783, 4.388, -15.719], [-6.996, 8.246, -15.611], [-4.281, 6.281, -15.68], [0.716, 1.47, -15.8], [0.167, 6.457, -15.791], [-4.016, 2.787, -13.359], [-0.058, 3.157, -13.179], [-4.261, 8.792, -13.478], [-8.489, 10.908, -12.065], [-8.504, 6.027, -12.012], [-4.164, 5.644, -11.776], [-10.078, 8.421, -11.95], [-0.088, 5.721, -11.549], [-1.99, 1.456, -11.717], [-6.177, 7.597, -11.719], [-2.074, 7.603, -11.743], [-8.336, 4.681, -9.416], [-8.271, 10.468, -9.278], [-4.125, 4.498, -9.25], [-2.083, 2.844, -9.395], [-6.188, 8.877, -9.37], [-2.14, 8.927, -9.404], [-0.036, 4.5, -9.206], [-10.361, 8.893, -9.346], [-8.302, 5.903, -7.282], [-8.292, 11.819, -7.254], [-4.148, 5.91, -7.246], [-0.04, 5.926, -7.231], [-6.218, 7.25, -7.297], [-2.103, 7.292, -7.321], [-2.086, 1.315, -7.271], [-10.378, 7.255, -7.292], [-8.311, 4.554, -5.194], [-4.156, 4.554, -5.194], [-8.311, 10.455, -5.194], [0.0, 4.554, -5.194], [-6.233, 8.852, -5.194], [-6.233, 2.951, -5.194], [2.078, 2.951, -5.194], [-2.078, 2.951, -5.194], [-8.311, 5.901, -3.117], [-6.233, 7.249, -3.117], [-4.156, 5.901, -3.117], [-2.078, 7.249, -3.117], [4.156, 5.901, -3.117], [-10.389, 7.249, -3.117], [0.0, 5.901, -3.117], [-2.078, 1.348, -3.117], [-8.311, 4.554, -1.039], [-4.156, 4.554, -1.039], [-8.311, 10.455, -1.039], [0.0, 4.554, -1.039], [-6.233, 8.852, -1.039], [-6.233, 2.951, -1.039], [2.078, 2.951, -1.039], [-2.078, 2.951, -1.039], [-8.311, 5.901, 1.039], [-6.233, 7.249, 1.039], [-4.156, 5.901, 1.039], [-2.078, 7.249, 1.039], [4.156, 5.901, 1.039], [-10.389, 7.249, 1.039], [0.0, 5.901, 1.039], [-2.078, 1.348, 1.039], [-8.311, 4.554, 3.117], [-4.156, 4.554, 3.117], [-8.311, 10.455, 3.117], [0.0, 4.554, 3.117], [-6.233, 8.852, 3.117], [-6.233, 2.951, 3.117], [2.078, 2.951, 3.117], [-2.078, 2.951, 3.117], [-8.311, 5.901, 5.194], [-6.233, 7.249, 5.194], [-4.156, 5.901, 5.194], [-2.078, 7.249, 5.194], [4.156, 5.901, 5.194], [-10.389, 7.249, 5.194], [0.0, 5.901, 5.194], [-2.078, 1.348, 5.194], [0.004, 4.502, 7.212], [-8.303, 10.438, 7.247], [-4.198, 4.541, 7.244], [-8.301, 4.585, 7.29], [-2.112, 2.954, 7.277], [-6.209, 8.847, 7.319], [-2.11, 8.836, 7.294], [-10.372, 8.819, 7.322], [-0.016, 5.831, 9.264], [-8.303, 11.801, 9.296], [-4.224, 5.859, 9.326], [-8.253, 5.944, 9.374], [-2.113, 7.156, 9.314], [-2.109, 1.317, 9.339], [-10.376, 7.253, 9.444], [-6.203, 7.36, 9.498], [0.021, 4.454, 11.32], [-4.275, 4.469, 11.38], [-8.393, 10.561, 11.427], [-8.176, 4.762, 11.545], [-2.145, 2.892, 11.468], [-2.193, 8.493, 11.722], [-10.36, 8.597, 11.911], [-6.177, 8.919, 11.938], [0.031, 6.541, 13.167], [-5.982, 5.811, 13.236], [-0.645, 0.815, 13.289], [-0.729, 4.326, 15.565], [-10.882, 7.762, 15.575], [-3.347, 6.542, 15.534], [-5.567, 3.479, 15.592], [-6.134, 8.604, 15.563], [-8.411, 5.486, 15.594], [-8.836, 10.46, 15.676], [-2.812, 1.21, 16.012], [-8.457, 7.974, 18.107], [1.447, 4.444, 18.129], [-1.16, 6.734, 18.121], [-3.765, 8.955, 17.955], [-10.644, 5.125, 18.07], [-0.507, 1.57, 18.23], [-3.138, 3.985, 17.909], [-5.834, 5.986, 17.885], [-8.736, 10.68, 20.831], [1.09, 6.955, 20.879], [-5.513, 3.433, 20.495], [-8.025, 5.805, 20.862], [-10.729, 7.832, 20.854], [-0.953, 3.994, 20.754], [-3.528, 6.421, 20.722], [-6.075, 8.711, 20.838]]}, "structure_relaxed_in_r2scan": {"lattice_angstrom": [[4.156, 5.901, 0.0], [-12.467, 5.901, 0.0], [-1.329, 0.035, 39.079]], "species": ["Pb", "Pb", "Pb", "Pb", "Pb", "Pb", "Pb", "Pb", "Pb", "Pb", "Pb", "Pb", "Pb", "Pb", "As", "In", "As", "As", "As", "As", "As", "As", "In", "In", "In", "As", "In", "Al", "Al", "Al", "Al", "As", "As", "As", "As", "As", "As", "As", "As", "In", "In", "In", "In", "Al", "As", "Al", "As", "Al", "As", "Al", "As", "As", "As", "As", "As", "In", "In", "In", "In", "Al", "As", "Al", "As", "Al", "As", "Al", "As", "As", "As", "As", "As", "In", "In", "In", "In", "Al", "As", "Al", "As", "Al", "As", "Al", "As", "As", "As", "As", "As", "In", "In", "In", "In", "Al", "Al", "Al", "Al", "As", "As", "As", "As", "As", "As", "As", "As", "In", "Pb", "Pb", "Pb", "Pb", "Pb", "Pb", "Pb", "Pb", "Pb", "Pb", "Pb", "Pb", "Pb", "Pb", "Pb", "Pb", "Pb", "Pb", "Pb", "Pb", "Pb", "Pb", "Pb", "Pb", "Pb", "Pb", "Pb", "Pb", "Pb", "Pb"], "cartesian_positions_angstrom": [[-2.055, 3.765, -16.002], [-2.135, 9.1, -16.021], [-4.849, 11.321, -15.663], [2.699, 4.329, -15.666], [-7.105, 8.169, -15.549], [-4.22, 6.36, -15.687], [0.57, 1.158, -15.668], [-0.019, 6.315, -15.695], [-3.999, 2.825, -13.382], [-0.011, 3.256, -13.262], [-4.238, 8.806, -13.405], [-8.432, 11.017, -12.018], [-8.529, 6.082, -12.07], [-4.14, 5.616, -11.728], [-10.033, 8.525, -11.999], [-0.043, 5.741, -11.524], [-2.003, 1.51, -11.739], [-6.15, 7.542, -11.71], [-2.043, 7.6, -11.756], [-8.329, 4.691, -9.441], [-8.256, 10.46, -9.258], [-4.119, 4.475, -9.214], [-2.077, 2.826, -9.396], [-6.163, 8.871, -9.375], [-2.141, 8.921, -9.416], [-0.047, 4.494, -9.19], [-10.362, 8.912, -9.376], [-8.311, 5.897, -7.291], [-8.276, 11.822, -7.242], [-4.148, 5.919, -7.236], [-0.034, 5.926, -7.227], [-6.224, 7.251, -7.3], [-2.099, 7.294, -7.322], [-2.078, 1.31, -7.266], [-10.374, 7.271, -7.308], [-8.311, 4.554, -5.194], [-4.156, 4.554, -5.194], [-8.311, 10.455, -5.194], [0.0, 4.554, -5.194], [-6.233, 8.852, -5.194], [-6.233, 2.951, -5.194], [2.078, 2.951, -5.194], [-2.078, 2.951, -5.194], [-8.311, 5.901, -3.117], [-6.233, 7.249, -3.117], [-4.156, 5.901, -3.117], [-2.078, 7.249, -3.117], [4.156, 5.901, -3.117], [-10.389, 7.249, -3.117], [0.0, 5.901, -3.117], [-2.078, 1.348, -3.117], [-8.311, 4.554, -1.039], [-4.156, 4.554, -1.039], [-8.311, 10.455, -1.039], [0.0, 4.554, -1.039], [-6.233, 8.852, -1.039], [-6.233, 2.951, -1.039], [2.078, 2.951, -1.039], [-2.078, 2.951, -1.039], [-8.311, 5.901, 1.039], [-6.233, 7.249, 1.039], [-4.156, 5.901, 1.039], [-2.078, 7.249, 1.039], [4.156, 5.901, 1.039], [-10.389, 7.249, 1.039], [0.0, 5.901, 1.039], [-2.078, 1.348, 1.039], [-8.311, 4.554, 3.117], [-4.156, 4.554, 3.117], [-8.311, 10.455, 3.117], [0.0, 4.554, 3.117], [-6.233, 8.852, 3.117], [-6.233, 2.951, 3.117], [2.078, 2.951, 3.117], [-2.078, 2.951, 3.117], [-8.311, 5.901, 5.194], [-6.233, 7.249, 5.194], [-4.156, 5.901, 5.194], [-2.078, 7.249, 5.194], [4.156, 5.901, 5.194], [-10.389, 7.249, 5.194], [0.0, 5.901, 5.194], [-2.078, 1.348, 5.194], [0.002, 4.498, 7.215], [-8.309, 10.434, 7.238], [-4.196, 4.532, 7.245], [-8.295, 4.573, 7.278], [-2.112, 2.947, 7.277], [-6.21, 8.854, 7.303], [-2.104, 8.825, 7.296], [-10.375, 8.817, 7.313], [-0.018, 5.816, 9.276], [-8.296, 11.799, 9.286], [-4.231, 5.868, 9.319], [-8.24, 5.945, 9.35], [-2.109, 7.149, 9.318], [-2.111, 1.312, 9.338], [-10.366, 7.24, 9.41], [-6.205, 7.378, 9.473], [0.029, 4.406, 11.322], [-4.308, 4.489, 11.386], [-8.379, 10.539, 11.402], [-8.166, 4.781, 11.528], [-2.19, 2.929, 11.446], [-2.214, 8.493, 11.747], [-10.316, 8.57, 11.902], [-6.157, 8.948, 11.932], [0.025, 6.493, 13.156], [-6.03, 5.865, 13.218], [-0.708, 0.762, 13.253], [-0.756, 4.231, 15.483], [-10.914, 7.691, 15.348], [-3.34, 6.496, 15.562], [-5.519, 3.499, 15.586], [-6.11, 8.625, 15.542], [-8.465, 5.461, 15.543], [-8.915, 10.344, 15.557], [-2.758, 1.204, 15.94], [-8.474, 8.047, 18.153], [1.469, 4.467, 18.13], [-1.112, 6.723, 18.221], [-3.755, 9.03, 17.986], [-10.682, 5.132, 18.094], [-0.552, 1.601, 18.338], [-3.063, 3.966, 17.999], [-5.796, 5.979, 17.934], [-8.762, 10.636, 20.862], [1.088, 6.903, 20.963], [-5.476, 3.487, 20.478], [-7.959, 5.87, 20.921], [-10.777, 7.739, 20.955], [-0.92, 4.067, 20.799], [-3.455, 6.508, 20.703], [-6.036, 8.701, 20.881]]}}, {"contact_face": "(100)", "contact_strains_percent": [2.1, -3.8], "area_angstrom2": 73.6, "formula": "Al18As39In18Pb32", "electron_barrier_eV": 0.84, "hole_barrier_eV": 0.52, "interface_energy_J_per_m2": 0.6, "k_mesh": [4, 4, 1], "largest_force_eV_per_angstrom": 0.091, "relaxation_settled": true, "thickest_mixed_layer_angstrom": 0.0, "contact_atoms": 32, "contact_atoms_over_3.6_angstrom_from_the_semiconductors": 23, "structure_from_the_learned_potential": {"lattice_angstrom": [[4.156, 5.901, 0.0], [-8.311, 5.901, 0.0], [2.919, 1.259, 40.762]], "species": ["Pb", "Pb", "Pb", "Pb", "Pb", "Pb", "Pb", "Pb", "Pb", "Pb", "Pb", "In", "As", "As", "As", "Al", "As", "Al", "Al", "As", "As", "As", "As", "As", "In", "In", "In", "Al", "Al", "Al", "As", "As", "As", "As", "As", "As", "In", "In", "In", "Al", "As", "Al", "As", "Al", "As", "As", "As", "As", "In", "In", "In", "Al", "As", "Al", "As", "Al", "As", "As", "As", "As", "In", "In", "In", "Al", "As", "Al", "As", "Al", "As", "As", "As", "As", "In", "In", "In", "Al", "Al", "As", "Al", "As", "As", "As", "In", "As", "As", "In", "Pb", "Pb", "Pb", "Pb", "Pb", "Pb", "Pb", "Pb", "Pb", "Pb", "Pb", "Pb", "Pb", "Pb", "Pb", "Pb", "Pb", "Pb", "Pb", "Pb", "Pb"], "cartesian_positions_angstrom": [[4.014, 5.898, -18.097], [-3.845, 6.74, -17.976], [1.095, 7.821, -17.942], [-1.758, 9.454, -17.826], [-0.886, 4.787, -17.934], [1.936, 3.052, -17.761], [1.895, 5.643, -15.536], [-6.183, 5.802, -15.458], [-2.062, 6.159, -15.23], [-2.106, 2.704, -13.957], [-6.22, 8.619, -13.845], [-2.076, 8.747, -13.658], [-4.128, 10.561, -13.618], [-4.144, 4.682, -13.59], [-0.041, 4.631, -13.524], [-4.153, 11.786, -11.428], [2.084, 7.259, -11.506], [-4.143, 5.898, -11.4], [0.009, 5.901, -11.379], [-6.225, 7.244, -11.434], [-2.065, 7.269, -11.431], [-4.158, 10.456, -9.346], [-4.141, 4.546, -9.339], [0.005, 4.546, -9.328], [-2.069, 2.938, -9.39], [-6.229, 8.852, -9.351], [-2.076, 8.864, -9.341], [-4.157, 11.804, -7.268], [-4.152, 5.901, -7.266], [0.005, 5.903, -7.261], [2.08, 7.254, -7.288], [-6.23, 7.244, -7.273], [-2.074, 7.247, -7.272], [-4.156, 4.554, -5.194], [-4.156, 10.455, -5.194], [0.0, 4.554, -5.194], [-2.078, 8.852, -5.194], [2.078, 2.951, -5.194], [-2.078, 2.951, -5.194], [-4.156, 5.901, -3.117], [-2.078, 7.249, -3.117], [4.156, 5.901, -3.117], [-6.233, 7.249, -3.117], [0.0, 5.901, -3.117], [2.078, 7.249, -3.117], [-4.156, 4.554, -1.039], [-4.156, 10.455, -1.039], [0.0, 4.554, -1.039], [-2.078, 8.852, -1.039], [2.078, 2.951, -1.039], [-2.078, 2.951, -1.039], [-4.156, 5.901, 1.039], [-2.078, 7.249, 1.039], [4.156, 5.901, 1.039], [-6.233, 7.249, 1.039], [0.0, 5.901, 1.039], [2.078, 7.249, 1.039], [-4.156, 4.554, 3.117], [-4.156, 10.455, 3.117], [0.0, 4.554, 3.117], [-2.078, 8.852, 3.117], [-6.233, 8.852, 3.117], [-2.078, 2.951, 3.117], [-4.156, 5.901, 5.194], [-2.078, 7.249, 5.194], [4.156, 5.901, 5.194], [-6.233, 7.249, 5.194], [0.0, 5.901, 5.194], [2.078, 7.249, 5.194], [-4.155, 4.504, 7.221], [-4.159, 10.456, 7.261], [-0.005, 4.58, 7.281], [-6.247, 8.882, 7.238], [-2.063, 2.929, 7.315], [-2.092, 8.815, 7.329], [-4.13, 5.833, 9.273], [-4.209, 11.806, 9.327], [-6.228, 7.159, 9.228], [0.008, 5.91, 9.376], [-2.096, 7.24, 9.454], [2.065, 7.334, 9.501], [-4.251, 4.604, 11.407], [-6.138, 8.849, 11.191], [-4.125, 10.558, 11.446], [0.101, 4.566, 11.463], [-2.086, 3.056, 11.742], [-2.131, 8.624, 11.916], [-5.482, 6.522, 13.126], [2.123, 6.001, 13.037], [-2.339, 2.831, 15.072], [2.378, 3.64, 15.324], [-0.503, 5.583, 15.248], [-3.168, 7.522, 15.194], [0.321, 0.714, 15.43], [-5.255, 4.353, 15.421], [1.988, 6.135, 17.637], [-3.569, 9.952, 17.727], [-0.819, 7.826, 17.812], [-0.012, 3.19, 17.715], [-5.592, 6.977, 17.729], [-2.861, 5.044, 17.753], [2.393, 3.666, 20.332], [-3.194, 7.49, 20.372], [-0.484, 5.53, 20.463], [0.312, 0.722, 20.402], [-5.286, 4.582, 20.438], [-2.548, 2.502, 20.392]]}, "structure_relaxed_in_r2scan": {"lattice_angstrom": [[4.156, 5.901, 0.0], [-8.311, 5.901, 0.0], [2.824, 1.102, 40.901]], "species": ["Pb", "Pb", "Pb", "Pb", "Pb", "Pb", "Pb", "Pb", "Pb", "Pb", "Pb", "In", "As", "As", "As", "Al", "As", "Al", "Al", "As", "As", "As", "As", "As", "In", "In", "In", "Al", "Al", "Al", "As", "As", "As", "As", "As", "As", "In", "In", "In", "Al", "As", "Al", "As", "Al", "As", "As", "As", "As", "In", "In", "In", "Al", "As", "Al", "As", "Al", "As", "As", "As", "As", "In", "In", "In", "Al", "As", "Al", "As", "Al", "As", "As", "As", "As", "In", "In", "In", "Al", "Al", "As", "Al", "As", "As", "As", "In", "As", "As", "In", "Pb", "Pb", "Pb", "Pb", "Pb", "Pb", "Pb", "Pb", "Pb", "Pb", "Pb", "Pb", "Pb", "Pb", "Pb", "Pb", "Pb", "Pb", "Pb", "Pb", "Pb"], "cartesian_positions_angstrom": [[3.995, 6.017, -18.099], [-3.956, 6.587, -17.897], [0.915, 7.945, -17.806], [-2.064, 9.088, -17.409], [-0.763, 4.961, -17.934], [1.905, 3.04, -17.898], [1.816, 5.666, -15.599], [-6.198, 5.841, -15.497], [-1.909, 6.304, -15.276], [-2.124, 2.747, -14.004], [-6.175, 8.607, -13.815], [-2.051, 8.803, -13.54], [-4.096, 10.557, -13.621], [-4.163, 4.691, -13.61], [0.011, 4.567, -13.528], [-4.147, 11.786, -11.445], [2.09, 7.266, -11.528], [-4.151, 5.87, -11.412], [0.042, 5.873, -11.405], [-6.216, 7.236, -11.399], [-2.057, 7.217, -11.408], [-4.152, 10.456, -9.351], [-4.141, 4.531, -9.339], [0.002, 4.539, -9.328], [-2.068, 2.924, -9.408], [-6.226, 8.857, -9.343], [-2.077, 8.852, -9.351], [-4.155, 11.804, -7.272], [-4.15, 5.896, -7.271], [0.004, 5.903, -7.266], [2.082, 7.257, -7.292], [-6.227, 7.247, -7.272], [-2.076, 7.251, -7.272], [-4.156, 4.554, -5.194], [-4.156, 10.455, -5.194], [0.0, 4.554, -5.194], [-2.078, 8.852, -5.194], [2.078, 2.951, -5.194], [-2.078, 2.951, -5.194], [-4.156, 5.901, -3.117], [-2.078, 7.249, -3.117], [4.156, 5.901, -3.117], [-6.233, 7.249, -3.117], [0.0, 5.901, -3.117], [2.078, 7.249, -3.117], [-4.156, 4.554, -1.039], [-4.156, 10.455, -1.039], [0.0, 4.554, -1.039], [-2.078, 8.852, -1.039], [2.078, 2.951, -1.039], [-2.078, 2.951, -1.039], [-4.156, 5.901, 1.039], [-2.078, 7.249, 1.039], [4.156, 5.901, 1.039], [-6.233, 7.249, 1.039], [0.0, 5.901, 1.039], [2.078, 7.249, 1.039], [-4.156, 4.554, 3.117], [-4.156, 10.455, 3.117], [0.0, 4.554, 3.117], [-2.078, 8.852, 3.117], [-6.233, 8.852, 3.117], [-2.078, 2.951, 3.117], [-4.156, 5.901, 5.194], [-2.078, 7.249, 5.194], [4.156, 5.901, 5.194], [-6.233, 7.249, 5.194], [0.0, 5.901, 5.194], [2.078, 7.249, 5.194], [-4.153, 4.505, 7.219], [-4.156, 10.45, 7.258], [-0.002, 4.577, 7.279], [-6.244, 8.88, 7.232], [-2.061, 2.936, 7.302], [-2.086, 8.816, 7.328], [-4.135, 5.835, 9.276], [-4.205, 11.808, 9.321], [-6.228, 7.169, 9.217], [0.04, 5.903, 9.382], [-2.079, 7.224, 9.434], [2.075, 7.349, 9.472], [-4.214, 4.607, 11.409], [-6.145, 8.848, 11.197], [-4.148, 10.578, 11.446], [0.106, 4.572, 11.482], [-2.065, 3.024, 11.751], [-2.118, 8.684, 11.86], [-5.435, 6.518, 13.138], [2.121, 5.977, 13.097], [-2.386, 2.842, 15.047], [2.59, 3.626, 15.426], [-0.611, 5.5, 15.134], [-2.996, 7.614, 14.876], [0.319, 0.733, 15.471], [-5.261, 4.355, 15.394], [1.986, 6.176, 17.785], [-3.47, 10.026, 17.878], [-0.963, 7.68, 17.803], [-0.07, 3.281, 17.661], [-5.629, 7.013, 17.822], [-2.942, 4.992, 17.918], [2.459, 3.693, 20.28], [-3.229, 7.442, 20.387], [-0.404, 5.492, 20.52], [0.358, 0.707, 20.397], [-5.271, 4.448, 20.585], [-2.546, 2.493, 20.469]]}}], "notes_on_the_results": {"notes": ["in cells 1, 2, 3 and 4 the two interfaces together are rich in the semiconductor's anions, as the search could choose among a face's endings and add atoms; a real contact with fewer to draw on could have another barrier", "the search could add or remove atoms at the chemical potentials given, as if from a reservoir, and the interface energy includes what that gained; had the two crystals been their only source, with pure elements left over or the alloy's proportions shifted, the same cells would give 0.69 J/m², or less if those elements reacted in turn"]}, "run_times": ["structure search with the learned potential PET-MAD, 5 runs (73 to 152 atoms): 289 to 578 s each on 16 vCPUs (AMD EPYC, Intel Xeon).", "r²SCAN relaxation in our DFT code, 4 runs (73 to 134 atoms): 98 to 225 s each on 16 vCPUs (AMD EPYC, Intel Xeon).", "r²SCAN single point in our DFT code (73 atoms): 314 s on 16 vCPUs (AMD EPYC).", "r²SCAN single point in our DFT code, 3 runs (106 to 134 atoms): 119 to 223 s each on 16 vCPUs (AMD EPYC, Intel Xeon)."]}